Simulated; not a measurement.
{"formula": "Mg2ZnWO6", "space_group": "R3", "property": "elastic stiffness", "method": {"name": "r²SCAN, from the stresses under strains of about 1% with the atoms relaxed, at 0 K", "program": "dft", "known_error": "In our tests of r²SCAN on semiconductors and insulators without moments, the bulk modulus was typically 6% from the measured one (167 crystals), and the shear modulus 4%, mostly too high (57)."}, "notes": ["The constants are the independent ones, in Voigt's notation, with x along a and y in the plane of a and b.", "The first three moduli are a polycrystal's, as Hill's means of Reuss's and Voigt's bounds, and they give the sound speeds and the Debye temperature. The hydrostatic bulk modulus is a single crystal's, in the limit of zero pressure. The minimum conductivity is Cahill's estimate of what vibrations alone would carry in the same solid fully disordered, at high temperature, and isn't the crystal's.", "An elastically stable crystal can still have unstable vibrations.", "The values leave out spin–orbit coupling.", "The remaining notes are on the crystal's structure and ground state.", "In a wide-gap oxide of Ti, V, Nb, Ta, Mo or W, the gap in r²SCAN is typically 0 to 15% below the measured edge of absorption, by our tests."], "values": {"bulk_modulus_GPa": 150, "shear_modulus_GPa": 81.5, "young_modulus_GPa": 207, "poisson_ratio": 0.27, "elastically_stable": true, "elastic_constants_GPa": {"C11": 276, "C12": 109, "C13": 81.0, "C33": 258, "C44": 75.3, "C14": 11.7, "C15": -6.6}, "density_g_per_cm3": 6.15, "hydrostatic_bulk_modulus_GPa": 149, "bulk_modulus_bounds_GPa": [149, 150], "shear_modulus_bounds_GPa": [80.1, 82.8], "universal_anisotropy_index": 0.17, "bulk_over_shear_modulus": 1.84, "young_moduli_along_x_y_z_GPa": [219, 219, 224], "linear_compressibilities_along_x_y_z_per_TPa": [2.05, 2.05, 2.58], "longitudinal_sound_speed_km_per_s": 6.48, "transverse_sound_speed_km_per_s": 3.64, "mean_sound_speed_km_per_s": 4.05, "debye_temperature_K": 548, "minimum_lattice_thermal_conductivity_W_per_m_K": 1.6}, "structure": {"cell": {"a": 5.162, "c": 13.83}, "sites": [["Mg", "3a", 0, 0, 0], ["Mg", "3a", 0, 0, 0.2954], ["Zn", "3a", 0, 0, 0.5401], ["W", "3a", 0, 0, 0.7924], ["O", "9b", 0.0162, 0.2977, 0.8912], ["O", "9b", 0.0361, 0.6914, 0.393]], "relaxed_in": "r²SCAN", "starting_structure": "a calculated one, made by putting other elements into a structure from the Materials Project or the Crystallography Open Database and relaxing it with the learned potential PET-OMat"}, "ground_state": {"method": "r²SCAN", "program": "dft", "energy_above_hull_meV_per_atom": 36, "magnetic_order": "none"}, "run_times": {"this_property": ["r²SCAN relaxation in a fixed cell for the elastic constants, 5 runs (10 atoms, 6×6×6 k-mesh): from 7 s (1 step) to 25 s (6 steps) on 16 vCPUs (AMD EPYC), summing to 93 s."]}}